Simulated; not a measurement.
{"formula": "Cs2TiI5", "space_group": "I4mm", "property": "relaxed structure and formation energy", "method": {"name": "r²SCAN+U+rVV10 (U = 1.4 eV on Ti)", "program": "our DFT code", "known_error": "On oxides and halides with a U in our tests, it missed measured formation enthalpies by 0.03 eV per atom and volumes by 2% on average. Its competing phases and elements may have used any of our builds. Put on one zero, their energies agreed within 0.13 meV per atom in nine of ten, but about one magnetic run in fifty ended in another state."}, "notes": ["A learned potential took the relaxation's first steps, and DFT finished it. No distortion of lower symmetry was looked for, except any that an order of spins or orbitals brings, so the crystal may be unstable against one.", "The values with spin–orbit coupling rest on a further run, with no atom moved and the spins started along c. All the others leave it out. In our tests on six compounds, our DFT code and VASP differed by 0.01 eV per atom on average in the coupling's effect on the formation energy.", "The hull is built from a list of measured and predicted phases of these elements, in the same method. Most of those were relaxed by a learned potential and then loosely by DFT, which in a few left the potential's cell as it was.", "The energies of the metals with a U, and of O₂, F₂ and Cl₂, each have a shift that is fitted to measured formation enthalpies.", "A label such as I1 counts that element's sites, in the structure's order.", "The formation energy is relative to bcc Cs, Ti's fitted energy and solid I₂.", "Our list of phases has no other structure of this formula, so none was compared.", "Its gap is called direct or indirect in the zone of the magnetic cell, which is twice as large as the crystal's primitive cell and folds its bands.", "In our tests on five chlorides and bromides, the gap in r²SCAN with a U was up to 1.5 eV too narrow.", "r²SCAN+U+rVV10 can choose the wrong magnetic order, or give one to a crystal that really has none.", "A U can give moments to a compound with one d electron that really has none, as it does the metal SrVO₃, and VO₂, whose ions really pair."], "caution": "Some of these results are doubtful; see the notes after them.", "structure": {"cell": {"a": 8.594, "c": 10.374}, "sites": [["Cs", "4b", 0, 0.5, 0], ["Ti", "2a", 0, 0, 0.1983], ["I", "2a", 0, 0, 0.9479], ["I", "8c", 0.2257, 0.2257, 0.2518]], "relaxed_in": "r²SCAN+U+rVV10 (U = 1.4 eV on Ti)", "before_relaxation": {"source": "a calculated one from the Alexandria database", "space_group": "I4mm", "cell": {"a": 8.853, "c": 10.586}, "sites": [["Cs", "4b", 0, 0.5, 0], ["Ti", "2a", 0, 0, 0.1931], ["I", "2a", 0, 0, 0.947], ["I", "8c", 0.2178, 0.2178, 0.2517]]}}, "values": {"formation_energy_eV_per_atom": -1.341, "energy_above_hull_meV_per_atom": 61, "band_gap_eV": 1.77, "gap_is_direct": false, "least_direct_gap_eV": 1.83, "density_g_per_cm3": 4.11, "volume_Å3_per_atom": 47.89, "magnetic_order": "antiferromagnetic", "kind_of_order_is_decided_in_this_method": true, "net_moment_μB_per_formula_unit": 0.0, "formation_energy_with_spin_orbit_eV_per_atom": -1.327, "band_gap_with_spin_orbit_eV": 1.75, "dimensions_of_bonding": 3, "is_polar": true, "nearest_neighbours_Å": {"Ti–I": 2.6, "Cs–I": 3.99}, "neighbours": {"Cs": "10 I (4 at 3.99, 4 at 4.02 and 2 at 4.33 Å)", "Ti": "5 I (1 at 2.60 and 4 at 2.80 Å) [TiI₅ square pyramid]", "I1": "1 Ti at 2.60 Å and 4 Cs at 4.33 Å", "I2": "1 Ti at 2.80 Å and 4 Cs (2 at 3.99 and 2 at 4.02 Å)"}, "lowest_mixture_of_other_formulas": [{"formula": "Cs3Ti2I9", "space_group": "P6_3/mmc", "share_of_atoms": 0.875, "formation_energy_eV_per_atom": -1.344, "structure_is_by_analogy": true}, {"formula": "CsI", "space_group": "Pm-3m", "share_of_atoms": 0.125, "formation_energy_eV_per_atom": -1.802, "structure_is_from": "the Materials Project"}], "energy_above_that_mixture_meV_per_atom": 61}, "notes_on_the_results": {"notes": ["The spins lie 8.0 Å or more apart and hardly couple, so they would be paramagnetic at all but the lowest temperatures.", "Occupations of the d shells' natural orbitals, out of 1 for each spin, with U = 1.4 eV on Ti: Ti, majority 0.99, 0.28, 0.26, 0.15 × 2 and minority 0.25, 0.20, 0.11 × 2, 0.05.", "The electrons with a U may settle in several states, and this is the lowest that a search found in this cell."]}, "run_times": {"relaxation_and_ground_state": ["The learned potential PET-MAD, first guess at the structure, which DFT may not use (8 atoms): 11 s on 4 vCPUs (Intel Xeon).", "Our DFT code, r²SCAN+U+rVV10 single point, 9 runs: from 11 s (8 atoms, 3×3×3 k-mesh, light settings) to 45 s (16 atoms, 16 k-points, spin-polarised, light settings) on 4 vCPUs (Intel Xeon), summing to 4.3 min.", "Our DFT code, r²SCAN+U+rVV10 search for the lowest filling of the orbitals, 2 runs (spin-polarised, light settings): 57 s (16 atoms, 4 k-points) and 2.4 min (8 atoms, 2×2×2 k-mesh) on 4 vCPUs (Intel Xeon).", "Our DFT code, r²SCAN+U+rVV10 relaxation (8 atoms, 3×3×3 k-mesh, spin-polarised, 7 steps): 78 s on 4 vCPUs (Intel Xeon).", "Our DFT code, r²SCAN+U+rVV10 relaxation, 3 runs (spin-polarised, 2 steps): from 22 s (8 atoms, 108 k-points) to 52 s (16 atoms, 54 k-points) on 16 vCPUs (Intel Xeon), summing to 1.8 min.", "Our DFT code, r²SCAN+U+rVV10 single point with band energies, 3 runs (16 atoms, spin-polarised): from 8 s (8 k-points, bands at 9 k-points) to 41 s (54 k-points, bands at 17 k-points) on 16 vCPUs, summing to 88 s.", "Our DFT code, r²SCAN+U+rVV10+SOC single point with band energies (16 atoms, 8 k-points, bands at 9 k-points): 63 s on 16 vCPUs (Intel Xeon).", "Together these used 1.7 vCPU-hours."]}}